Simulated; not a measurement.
{"formula": "HgCd2S3", "space_group": "Cmc2_1", "property": "spin–orbit splittings at the band edges", "method": {"name": "r²SCAN with spin–orbit coupling", "program": "dft", "known_error": "In our tests on 11 semiconductors with no atom heavier than tellurium, r²SCAN's split-off energies were typically 5% under the measured ones (in Carrier and Wei, arXiv:cond-mat/0403409), while its gaps are usually too narrow, and its spin splittings have had only one test against measurement (Sakano et al., arXiv:1205.3005)."}, "notes": ["The bands, and so the gap, were made self-consistent with spin–orbit coupling, with no atom moved.", "The remaining notes are on the crystal's structure and ground state.", "Without spin–orbit coupling, a narrow gap in r²SCAN+rVV10 of a compound of Sb, Te, Hg or Tl can be too wide as well as too narrow."], "structure": {"cell": {"a": 12.447, "b": 7.189, "c": 6.767}, "sites": [["Hg", "4a", 0, 0.1678, 0], ["Cd", "8b", 0.1669, 0.3331, 0.4997], ["S", "4a", 0, 0.1683, 0.6216], ["S", "8b", 0.1679, 0.3351, 0.125]], "relaxed_in": "r²SCAN+rVV10", "starting_structure": "a calculated one from the Alexandria database"}, "values": {"r²SCAN_gap_without_the_coupling_eV": 1.04, "r²SCAN_gap_with_the_coupling_eV": 1.03, "valence_top_at": "Γ", "conduction_bottom_at": "Γ", "valence_spin_splitting_meV": 0, "valence_spin_splitting_coefficient_α_eV_Å": "under 0.05", "conduction_spin_splitting_meV": 0, "conduction_spin_splitting_coefficient_α_eV_Å": "under 0.05"}, "ground_state": {"method": "r²SCAN+rVV10", "program": "dft", "energy_above_hull_meV_per_atom": 17, "magnetic_order": "none"}, "notes_on_the_results": {"notes": ["Without the coupling, the valence edge at Γ has three levels within 67 meV. With it, the second pair of levels there lies 10.0 meV lower than the first, and the third 72 meV lower. The closest fit to one threefold level has a split-off energy of 16 meV. That doesn't count as a value, since unrelated levels can fit so small an energy by chance.", "Without the coupling, the conduction edge isn't a threefold level that lies clear of the other bands, so it gets no split-off energy.", "Spins at the valence edge: the band's two branches lie within 1 meV of each other. Near Γ they have no splitting that is linear in k, or one with a coefficient under 0.05 eV Å. The fit gives about 0.026, which is too small to be resolved here.", "Spins at the conduction edge: the band's two branches lie within 1 meV of each other. Near Γ they have no splitting that is linear in k, or one with a coefficient under 0.05 eV Å. The fit gives about 0.034, which is too small to be resolved here."]}, "run_times": {"this_property": ["r²SCAN single point, 2 runs (12 atoms): 9 s (36 k-points) and 24 s (128 k-points) on 4 vCPUs (AMD EPYC).", "r²SCAN single point with band energies, 2 runs (12 atoms, 36 k-points): 11 s (bands at 4 k-points) and 29 s (bands at 55 k-points) on 4 vCPUs (AMD EPYC).", "r²SCAN+SOC single point with band energies (12 atoms, 36 k-points, with a search for the band edges over many further k-points): 49 s on 16 vCPUs (AMD EPYC).", "Together these used 18 vCPU-minutes."]}}